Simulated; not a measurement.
{"formula": "LiTa3O8", "space_group": "C2/c", "property": "point defect", "of": {"defect": "Li on Ta's site", "site": ["Ta", "8f", 0.2406, 0.0868, 0.7463]}, "method": {"name": "HSE06 supercell at one k-point, with the atoms held where r²SCAN left them after a search in PBEsol, and corrected for its size", "program": "VASP 6.6.1, with our DFT code for the band gap and the permittivities, and pydefect 0.10.1 for the correction"}, "notes": ["Only the nearest neighbours are listed, so longer bonds may be left out.", "In such a compound of Ta, HSE06's gap may be too wide as well as too narrow, and the levels' depths err with it.", "The remaining notes are on the crystal's structure and ground state.", "In a wide-gap oxide of Ti, V, Nb, Ta, Mo or W, the gap in r²SCAN is typically 0 to 15% below the measured edge of absorption, by our tests."], "caution": "Some of these results are doubtful; see the notes after them.", "structure": {"cell": {"a": 9.429, "b": 11.566, "c": 5.045, "beta": 90.94}, "sites": [["Li", "4e", 0, 0.1572, 0.25], ["Ta", "4e", 0, 0.6692, 0.25], ["Ta", "8f", 0.2406, 0.0868, 0.7463], ["O", "8f", 0.1166, 0.3219, 0.0754], ["O", "8f", 0.1167, 0.1969, 0.6048], ["O", "8f", 0.1325, 0.4365, 0.5817], ["O", "8f", 0.1461, 0.0491, 0.064]], "relaxed_in": "r²SCAN", "starting_structure": "a measured one from the Crystallography Open Database"}, "values": {"host_band_gap_eV": 4.94, "stable_charges": null, "transition_levels": [{"charges": "+3/+1", "above_valence_band_eV": null, "below_conduction_band_eV": null}, {"charges": "+1/-1", "above_valence_band_eV": null, "below_conduction_band_eV": null}, {"charges": "-1/-4", "above_valence_band_eV": null, "below_conduction_band_eV": null}]}, "ground_state": {"method": "r²SCAN", "program": "our DFT code", "energy_above_hull_meV_per_atom": 0, "magnetic_order": "none"}, "notes_on_the_results": {"notes": ["Charges from +4 to −4 were calculated, in a supercell of 96 atoms whose images lie 10.1 Å apart. There, at one mean-value k-point, away from Γ, VASP relaxed 38 defect structures with PBEsol, and then, with r²SCAN, the best at each charge that the defect held. A relaxation stops, often at its first step in the second functional, once it is predicted to gain under 4 meV more in the first or 8 meV in the second, and that gain is counted. One that runs out of steps may have up to 50 meV left. The size correction (after Kumagai and Oba) uses a static permittivity of 24 to 30 by axis. Of two sites it is on the one that is lowest at a charge of −4, by 0.22 eV in PBEsol. Its other charges were started only there, and on another site its levels may differ.", "VASP then ran HSE06 on eight of the defect's structures and on the perfect cell, with the atoms held. Those are the states that were stable in r²SCAN or might become so, and the hybrid hasn't tested any other charge. The valence-band top is the perfect cell's highest level, moved by r²SCAN's step from its k-point to the true top, and the gap of 4.9 eV is HSE06's by our DFT code. These values leave out spin–orbit coupling, which narrows the ground state's gap by 0.03 eV.", "The study in r²SCAN has these doubts. The closed shell at a charge of +2 came out unstable beside a stable open one, from whose structure it wasn't started. So a lower form or spin of it may have been missed, and its energy and levels aren't settled. The closed shell at a charge of −2 came out unstable beside a stable open one, from whose structure it wasn't started. So a lower form or spin of it may have been missed, and its energy and levels aren't settled. The hybrid ran only on its structures, so a level beside a charge of +2 and −2 isn't settled here either.", "At a charge of 0 it was run only without spin, between two states that have spin. So a lower state there may have been missed, and the level that skips it isn't settled.", "As the Fermi level rises through the gap, the defect's charge seems to go from +3 to +1, then −1, then −4. (+3/+1) isn't settled, and came out 0.78 eV above the valence-band top and 4.16 eV below the conduction-band bottom. It takes more than one electron at once (negative U), and there the charge +2 lies 0.75 eV higher. (+1/−1) isn't settled, and came out 1.67 eV above the valence-band top and 3.27 eV below the conduction-band bottom. It takes more than one electron at once (negative U), and there the charge 0 lies 0.11 eV higher. (−1/−4) isn't settled, and came out 2.01 eV above the valence-band top and 2.94 eV below the conduction-band bottom. It takes more than one electron at once (negative U), and there the charge −2 lies 0.53 eV higher and −3 lies 0.31 eV higher.", "Counting from the valence-band top, the study from r²SCAN's energies, in the same gap, has (+3/+1) at 0.81 eV; (+1/−1) at 1.62 eV; (−1/−4) at 1.86 eV. Not all of that study's levels are settled.", "At a charge of −4, it has 5 O at 1.91 to 2.28 Å, where Ta had 5 O at 1.86 to 2.08 Å. At a charge of −1, with one unpaired electron and 92% of the atoms' spin on two O, it has 5 O at 1.90 to 2.27 Å, where Ta had 5 O at 1.86 to 2.08 Å (of which 1 O is now 2.69 Å away), and lies 0.6 Å off the site, and one O atom has moved 2.1 Å off its site, and two O have formed a bond of 1.33 Å. At a charge of +1, with one unpaired electron and 93% of the atoms' spin on three O, it has 6 O at 1.87 to 2.09 Å, where Ta had 5 O at 1.86 to 2.08 Å, and lies 0.7 Å off the site, and one O atom has moved 2.0 Å off its site, and two O have formed a bond of 1.36 Å. At a charge of +3, with one unpaired electron and 67% of the atoms' spin on three O, it has 6 O at 1.84 to 2.16 Å, where Ta had 5 O at 1.86 to 2.08 Å, and lies 0.7 Å off the site, and one O atom has moved 2.0 Å off its site, and two O have formed a bond of 1.35 Å.", "At a charge of 0, HSE06 leaves a force of 1.2 eV/Å, net of any in the perfect cell, on an atom of a localised state that misses being stable by 0.11 eV, so that state might gain up to some tenths of an eV by relaxing.", "The remaining notes are on the crystal's structure and ground state.", "The crystal's relaxation moved far from the starting structure."], "on_the_method": {"known_error": "This sort of defect wasn't checked systematically, but donors' levels deeper than 0.1 eV were 0.3 eV from measured ones on average, and anion vacancies' 0.5 eV."}}, "run_times": {"this_property": ["Our DFT code, r²SCAN single point (24 atoms, 36 k-points): 11 s on 4 vCPUs (AMD EPYC).", "Our DFT code, HSE06 single point with band energies (24 atoms, 24 k-points, bands at 3 k-points): 90 s on 16 vCPUs (AMD EPYC).", "Our DFT code, r²SCAN single point with band energies (24 atoms, 90 k-points, bands at 4 k-points): 9 s on 16 vCPUs (AMD EPYC).", "Our DFT code, r²SCAN DFPT Γ-point phonons, permittivity and Born charges with their ground state (24 atoms, 36 k-points, further k-points of its own for the field's response): 46 s on 16 vCPUs (AMD EPYC).", "pydefect, finite-size charge corrections, 47 runs: 1 to 4 s each on 4 vCPUs, summing to 1.8 min.", "Its runs, timed or not, include those on the perfect crystal, and the semilocal search for the defect's structures."]}}